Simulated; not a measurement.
{"title": "H(g) + H* → H₂(g), at a surface C atom on H-covered 4H-SiC(000-1)", "sort": "abstraction by a radical", "process": "epitaxy on 4H-SiC from the vapour, or its doping, pretreatment or contamination", "equation": "H(g) + H* → H₂(g)", "surface": "H-covered 4H-SiC(000-1): the face that ends in C. Each dangling bond bears H. The site is a surface C atom. In the equation, * marks a group on the surface.", "molecules": ["atomic hydrogen"], "series": [{"series": "abstraction by a radical, as the face changes (reaction: H(g) + H* → H₂(g); crystal: 4H-SiC; cover of the other sites: H)", "what_changes": "the face", "here": "(000-1), at a surface C atom"}, {"series": "abstraction by a radical, as the reaction changes (crystal: 4H-SiC; face: (000-1); cover of the other sites: H; at a surface C atom)", "what_changes": "the reaction", "here": "H(g) + H* → H₂(g)"}, {"series": "abstraction by a radical, as the crystal changes (reaction: H(g) + H* → H₂(g); face: (000-1); cover of the other sites: H)", "what_changes": "the crystal", "here": "4H-SiC, at a surface C atom"}], "method": {"slab": "The slab has 8 atomic layers, and was built at the bulk's r²SCAN+rVV10 lattice constants. Its lowest two layers are held, as is the underside's ending of H. The top's reconstruction and cover were chosen, and weren't tested against others. For this record DFT relaxed all but the 36 held atoms of the slab's 120 (Si₄₈C₄₈H₂₄), in a periodic cell of 10.65 by 10.65 Å at 120° (0.98 nm²) that is 25 Å high.", "dft": "Plane-wave PAW DFT in our DFT code, with a cutoff of 510 eV (around which the plane waves fade out), a 2×2 mesh of k-points shifted from Γ by 0.5 and 0.5 of a step, Gaussian smearing of 0.02 eV and a dipole correction. Each gas is one molecule in a box, at the same cutoff. Structures were converged on r²SCAN+rVV10's own forces, to 0.03 eV/Å unless a doubt says otherwise, by our optimiser, in which a learned potential only chooses the next point. Each energy is then a single point with a search for lower electronic states, magnetic ones included. The values in HSE06-D3(BJ), rev-vdW-DF2, RPBE and ωB97M-V are such single points on r²SCAN+rVV10's structures, and not those methods' own minima or saddles. RPBE has no dispersion term, so can put a state that dispersion binds, as it does a large adsorbed molecule, far too high.", "search": "Paths were searched with the potential PET-MAD (PET-MAD-S 1.6, learned from r²SCAN without spin), with D3(BJ) added. From 1 choice of reacting atoms it relaxed 80 poses with the bonds half made, tried to climb from 1 of them to saddles, and drove the bonds from 10 other starts, and found 10 paths, repeats included. One of the lowest paths was then tried in DFT. Each saddle has a negative curvature in DFT, and was followed down on both sides. A lower path, or another reaction altogether, may exist. Any barrier between the gas and the path's start wasn't searched for in DFT.", "clusters": "A value “on a cluster” is the slab's in ωB97M-V, plus the named method's less ωB97M-V's on CH11Si3, which is cut from each structure around the reacting atoms, with H on its 9 cut bonds. A gas is its own cluster. Those runs are our DFT code's, all-electron and scalar-relativistic, with the functionals in x2c-TZVPPall with added diffuse functions, and with no counterpoise correction. CCSD(T) is on restricted Hartree–Fock orbitals, with a frozen core and frozen natural orbitals, in x2c-TZVPPall, and MP2 adds the step to x2c-QZVPPall with diffuse functions, without extrapolating. Whatever the cluster leaves out, such as most of a molecule's binding by dispersion, stays the hybrid's. As a test of the cut, the change from r²SCAN+rVV10 to ωB97M-V in the reaction energy differs by 0.03 eV between cluster and slab, or 13% of that value.", "zero_point_terms": "They are harmonic, from the vibrations of 6 atoms at and around the reacting bonds, with all the others held. Each is for r²SCAN+rVV10's own states, and needn't suit a method whose value is between others.", "warnings": "The optimiser's points go through the program's interface for dynamics, which can warn of a trajectory's energy whenever the search jumps to an unrelated structure. A real change of electronic state at a given structure shows against its single point, and is then listed as a doubt."}, "known_errors": ["This sort of step missed our check against measurements. Against 3 measured activation energies for an H atom to take hydrogen from silicon or diamond, with zero-point terms added and the lowest of our mechanisms for each, r²SCAN+rVV10 was off by 0.15 eV on average (131% of their mean size), and too low in each. Most of that error is diamond's, as silicon has almost no barrier.", "In 94 random steps of this kind, a second search with two to four times the tries found a path more than 0.1 eV lower, or one with no barrier, in 6, where barriers averaged 1.0 eV. Six slower ones hadn't ended, and neither search can find a mechanism that wasn't among its routes.", "On our structures, mostly of non-metals, VASP's single points repeated 133 of r²SCAN+rVV10's barriers to 0.008 eV on average (1% of their mean size), and 159 reaction energies to 0.012 eV (1%). A finer k-mesh moved such values by under 0.01 eV on average (under 1%), and by 0.17 eV at most.", "Energies are electronic ones, extrapolated to no smearing, with no zero-point, thermal or entropy terms and no spin–orbit coupling. They hold for this slab and coverage, and the slab's size wasn't varied for this case."], "reacting_bonds": {"site_and_mechanism": "the radical bonds to the H atom", "bonds_to_form": ["H121–H119"], "bonds_to_break": ["C6–H119"]}, "outcome": "One saddle was found on the path.", "values": [{"quantity": "barrier", "definition": "The energy of the saddle less that of intermediate 1. That minimum lies above the reactants apart in CCSD(T) on a cluster and ωB97M-V, so there the rise from the gas is larger.", "eV": {"r²SCAN+rVV10": 0.07, "CCSD(T) on a cluster": 0.26, "HSE06-D3(BJ)": 0.13, "rev-vdW-DF2": 0.0, "RPBE": 0.03, "ωB97M-V": 0.22}, "agreement": "The slab's 4 methods with dispersion span 0.22 eV.", "zero_point_term_to_add_eV": {"r²SCAN+rVV10": -0.06}}, {"quantity": "saddle's energy from the gas", "definition": "The energy of the saddle less that of the reactants apart. It's negative where the saddle lies below the gas's level.", "eV": {"r²SCAN+rVV10": -0.01, "CCSD(T) on a cluster": 0.3, "HSE06-D3(BJ)": 0.15, "rev-vdW-DF2": -0.1, "RPBE": 0.11, "ωB97M-V": 0.31}, "agreement": "The slab's 4 methods with dispersion disagree on the sign, and span 0.41 eV.", "zero_point_term_to_add_eV": {"r²SCAN+rVV10": -0.05}}, {"quantity": "reverse barrier", "definition": "The energy of the saddle less that of the path's end.", "eV": {"r²SCAN+rVV10": 0.32, "CCSD(T) on a cluster": 0.45, "HSE06-D3(BJ)": 0.31, "rev-vdW-DF2": 0.32, "RPBE": 0.42, "ωB97M-V": 0.43}, "agreement": "The slab's 4 methods with dispersion span 0.12 eV, or 38% of r²SCAN+rVV10's value.", "zero_point_term_to_add_eV": {"r²SCAN+rVV10": -0.09}}, {"quantity": "largest rise", "definition": "Each method's own largest rise from one state to a later one, between the reactants and the products, among the states that it calculated. In r²SCAN+rVV10 it's from intermediate 1 to the saddle.", "eV": {"r²SCAN+rVV10": 0.07, "CCSD(T) on a cluster": 0.3, "HSE06-D3(BJ)": 0.15, "rev-vdW-DF2": 0.08, "RPBE": 0.11, "ωB97M-V": 0.31}, "agreement": "The slab's 4 methods with dispersion span 0.24 eV.", "zero_point_term_to_add_eV": {"r²SCAN+rVV10": -0.06}}, {"quantity": "adsorption energy", "definition": "The energy of intermediate 1 less that of the reactants apart. It's negative where the gas binds, before it reacts. Only places near the reacting sites were searched.", "eV": {"r²SCAN+rVV10": -0.08, "CCSD(T) on a cluster": 0.04, "HSE06-D3(BJ)": 0.01, "rev-vdW-DF2": -0.1, "RPBE": 0.08, "ωB97M-V": 0.09}, "agreement": "The slab's 4 methods with dispersion disagree on the sign, and span 0.19 eV. RPBE, without dispersion, has the opposite sign to r²SCAN+rVV10. CCSD(T) on a cluster has the opposite sign to r²SCAN+rVV10.", "zero_point_term_to_add_eV": {"r²SCAN+rVV10": 0.01}}, {"quantity": "reaction energy", "definition": "The energy of the products apart less that of the reactants apart. It's negative where the step releases energy. The surface after was relaxed from this path's end, and may not be in its lowest form.", "eV": {"r²SCAN+rVV10": -0.27, "CCSD(T) on a cluster": -0.08, "HSE06-D3(BJ)": -0.07, "rev-vdW-DF2": -0.34, "RPBE": -0.33, "ωB97M-V": -0.04}, "agreement": "The slab's 4 methods with dispersion agree on the sign, and span 0.30 eV, or 111% of r²SCAN+rVV10's value. RPBE, without dispersion, has the same sign as r²SCAN+rVV10.", "zero_point_term_to_add_eV": {"r²SCAN+rVV10": -0.02}}, {"quantity": "reaction energy before anything leaves", "definition": "The energy of the path's end less that of the reactants apart.", "eV": {"r²SCAN+rVV10": -0.33, "CCSD(T) on a cluster": -0.15, "HSE06-D3(BJ)": -0.16, "rev-vdW-DF2": -0.42, "RPBE": -0.31, "ωB97M-V": -0.12}, "agreement": "The slab's 4 methods with dispersion agree on the sign, and span 0.30 eV, or 91% of r²SCAN+rVV10's value. RPBE, without dispersion, has the same sign as r²SCAN+rVV10.", "zero_point_term_to_add_eV": {"r²SCAN+rVV10": 0.04}}, {"quantity": "desorption energy of what leaves", "definition": "The energy of the products apart less that of the path's end. It includes the surface's relaxation afterwards, and no barrier to it was searched for.", "eV": {"r²SCAN+rVV10": 0.06, "CCSD(T) on a cluster": 0.07, "HSE06-D3(BJ)": 0.09, "rev-vdW-DF2": 0.08, "RPBE": -0.02, "ωB97M-V": 0.08}, "agreement": "The slab's 4 methods with dispersion agree on the sign, and span 0.03 eV.", "zero_point_term_to_add_eV": {"r²SCAN+rVV10": -0.06}}], "rate_constants": {"about": "log₁₀ of rates in s⁻¹ over one saddle at one site, by harmonic transition-state theory. Each takes its method's energies, and r²SCAN+rVV10's quantum vibrations of the atoms that the zero-point terms cover, with those under 50 cm⁻¹ raised to that. The spread is that of the methods with dispersion. It isn't the whole error, since tunnelling, other paths, anharmonic motion and the other atoms' entropy are left out. None is given where a barrier is too low for the theory, or from a molecule that the method binds by under 3kT. They haven't been checked against measurements, and aren't rates of growth or etching.", "tables": [{"of": "From the gas over the saddle. It's for a free site and an ideal gas at 1 Torr, and holds while adsorbed molecules mostly desorb again. None is given where they would mostly fill the site.", "rates": [{"celsius": 1100, "log10_per_second": {"r²SCAN+rVV10": null, "CCSD(T) on a cluster": 4.7, "HSE06-D3(BJ)": 5.3, "rev-vdW-DF2": null, "RPBE": 5.4, "ωB97M-V": 4.7}}, {"celsius": 1350, "log10_per_second": {"r²SCAN+rVV10": null, "CCSD(T) on a cluster": 4.9, "HSE06-D3(BJ)": 5.4, "rev-vdW-DF2": null, "RPBE": null, "ωB97M-V": 4.9}}, {"celsius": 1600, "log10_per_second": {"r²SCAN+rVV10": null, "CCSD(T) on a cluster": 5.0, "HSE06-D3(BJ)": null, "rev-vdW-DF2": null, "RPBE": null, "ωB97M-V": 5.0}}]}]}, "notes": ["Where two minima follow each other on the path, the saddle between them wasn't located. They can differ in conformation or in bonding.", "In the potential, 10 of the 10 paths that were found reached the product with no saddle."], "states": {"about": "All of these are r²SCAN+rVV10's, unless a key names another method. An atom's number is its place in the cell, and a bonded neighbour is any atom within about 1.3 times the sum of the covalent radii, which at a saddle can be a mere contact. Energies count from the surface before the step, with any arriving gas far away. An imaginary wavenumber is from DFT's curvature along a direction that the optimiser's model gave, so its size is a lower limit. Stiff vibrations are the harmonic ones above 1300 cm⁻¹, of the atoms around the reacting bonds alone. Atoms' moments are Hirshfeld's. A slab's gap and edges are those of the whole thin slab at its k-points, surface states and underside included, so they aren't the material's own. Those points omit Γ, so they can overstate even the slab's gap, and serve only to compare states. Where a molecule has no bound empty level, its LUMO is a state of its box. The dipole is the whole cell's, and is positive where its positive end is on top.", "in_order": [{"state": "the surface before the step", "is": "a minimum", "lengths_Å": {"C6–H119": 1.1}, "stiff_vibrations_per_cm": [2990], "bonded_neighbours_Å": {"C6": "H119 1.10, Si20 1.87, Si17 1.87, Si16 1.87", "H119": "C6 1.10"}, "bader_charges_e": {"C6": -2.19, "H119": 0.0}, "gap_eV": {"r²SCAN+rVV10": 3.24, "HSE06-D3(BJ)": 3.81}, "band_edges_from_the_vacuum_eV": {"r²SCAN+rVV10": {"highest_filled": -4.17, "lowest_empty": -0.93}, "HSE06-D3(BJ)": {"highest_filled": -4.54, "lowest_empty": -0.73}}, "dipole_e_Å": 1.12}, {"state": "the arriving gas", "is": "an atom of H", "bonded_neighbours_Å": {"H121": "none"}, "bader_charges_e": {"H121": 0.0}, "moments_muB": {"molecule": 1.0, "H121": 1.0}}, {"state": "the path's start", "is": "a minimum", "energy_eV": -0.07, "lengths_Å": {"H121–H119": 1.74, "C6–H119": 1.11}}, {"state": "intermediate 1", "is": "a minimum", "energy_eV": -0.08, "lengths_Å": {"H121–H119": 1.6, "C6–H119": 1.12}, "stiff_vibrations_per_cm": [2659], "bonded_neighbours_Å": {"C6": "H119 1.12, Si16 1.87, Si20 1.87, Si17 1.87", "H119": "C6 1.12", "H121": "none"}, "bader_charges_e": {"C6": -2.21, "H119": 0.02, "H121": -0.03}, "moments_muB": {"cell": 1.0, "H121": 0.79}, "gap_eV": {"r²SCAN+rVV10": 1.29, "HSE06-D3(BJ)": 2.31}, "dipole_e_Å": 1.04}, {"state": "the saddle", "is": "a saddle", "energy_eV": -0.01, "lengths_Å": {"H121–H119": 0.96, "C6–H119": 1.32}, "angles_deg": {"C6–H119–H121": 180}, "imaginary_wavenumber_per_cm": 999, "stiff_vibrations_per_cm": [1462], "bonded_neighbours_Å": {"C6": "H119 1.32, Si16 1.86, Si20 1.86, Si17 1.86", "H119": "H121 0.96, C6 1.32", "H121": "H119 0.96"}, "bader_charges_e": {"C6": -2.26, "H119": 0.1, "H121": -0.11}, "moments_muB": {"cell": 1.0, "H121": 0.41, "C6": 0.32}, "gap_eV": {"r²SCAN+rVV10": 1.51, "HSE06-D3(BJ)": 2.15}, "dipole_e_Å": 0.96}, {"state": "the path's end", "is": "a minimum", "energy_eV": -0.33, "lengths_Å": {"H121–H119": 0.75, "C6–H119": 2.56}, "stiff_vibrations_per_cm": [4315], "bonded_neighbours_Å": {"C6": "Si20 1.84, Si16 1.84, Si17 1.84", "H119": "H121 0.75", "H121": "H119 0.75"}, "bader_charges_e": {"C6": -2.31, "H119": 0.02, "H121": -0.03}, "moments_muB": {"cell": 1.0, "C6": 0.57}, "gap_eV": {"r²SCAN+rVV10": 1.28, "HSE06-D3(BJ)": 1.92}, "dipole_e_Å": 1.04}, {"state": "the surface after the step", "is": "a minimum", "bonded_neighbours_Å": {"C6": "Si20 1.84, Si16 1.84, Si17 1.84"}, "bader_charges_e": {"C6": -2.32}, "moments_muB": {"cell": 1.0, "C6": 0.59}, "gap_eV": {"r²SCAN+rVV10": 1.31, "HSE06-D3(BJ)": 1.95}, "band_edges_from_the_vacuum_eV": {"r²SCAN+rVV10": {"highest_filled": -4.28, "lowest_empty": -2.97}, "HSE06-D3(BJ)": {"highest_filled": -4.64, "lowest_empty": -2.69}}, "dipole_e_Å": 1.06}, {"state": "the leaving gas", "is": "a molecule of H₂", "lengths_Å": {"H121–H119": 0.74}, "stiff_vibrations_per_cm": [4427], "bonded_neighbours_Å": {"H119": "H121 0.74", "H121": "H119 0.74"}, "bader_charges_e": {"H119": 0.0, "H121": 0.0}, "homo_lumo_gap_eV": {"r²SCAN+rVV10": 10.91, "HSE06-D3(BJ)": 11.48}}]}, "structures": {"about": "Positions in Å of the reacting groups and the atoms that hold them, with the vacuum along +z. The slab is periodic in its plane, so two bonded atoms may be printed a cell apart. The minima and saddles are r²SCAN+rVV10's.", "the path's start": "C6 3.55 3.07 15.63; Si16 4.44 1.54 15.04; Si17 1.77 3.07 15.04; Si20 4.44 4.61 15.04; H119 3.54 3.07 16.74; H121 2.76 3.12 18.29", "the saddle": "C6 3.55 3.07 15.57; Si16 4.44 1.53 15.04; Si17 1.76 3.07 15.04; Si20 4.44 4.62 15.04; H119 3.55 3.07 16.90; H121 3.55 3.07 17.86", "the path's end": "C6 3.55 3.07 15.48; Si16 4.45 1.52 15.05; Si17 1.76 3.07 15.05; Si20 4.45 4.62 15.05; H119 3.57 3.06 18.05; H121 3.57 3.05 18.79"}, "run_times": ["relaxations with the learned potential PET-MAD and D3(BJ) (120 atoms): 24 s on 8 vCPUs (Intel Xeon).", "search for the step's paths with the learned potential PET-MAD and D3(BJ) (121 atoms): 265 s on 16 vCPUs (Intel Xeon).", "r²SCAN+rVV10 relaxation in our DFT code, with the learned potential PET-MAD choosing the steps, 2 runs (119 to 120 atoms): 33 to 150 s each on 16 vCPUs (AMD EPYC, Intel Xeon).", "r²SCAN+rVV10 single point in our DFT code, with a search for lower electronic states, 6 runs (119 to 121 atoms): 59 to 298 s each on 16 vCPUs (AMD EPYC, Intel Xeon).", "r²SCAN+rVV10 relaxation of a molecule in our DFT code, with the learned potential PET-MAD choosing the steps, 2 runs (1 to 2 atoms): 9 to 35 s each on 8 vCPUs (AMD EPYC).", "r²SCAN+rVV10 single point of a molecule in our DFT code, with a search for lower electronic states, 2 runs (1 to 2 atoms): 14 to 34 s each on 8 vCPUs (AMD EPYC).", "r²SCAN+rVV10 search for saddles and their ends in our DFT code, with the learned potential PET-MAD choosing the steps (121 atoms): 752 s on 16 vCPUs (AMD EPYC).", "rev-vdW-DF2 single point of a molecule in our DFT code, with a search for lower electronic states, 2 runs (1 to 2 atoms): 10 to 23 s each on 8 vCPUs (AMD EPYC, Intel Xeon).", "RPBE single point of a molecule in our DFT code, with a search for lower electronic states, 2 runs (1 to 2 atoms): 7 to 16 s each on 8 vCPUs (AMD EPYC, Intel Xeon).", "HSE06-D3(BJ) single point of a molecule in our DFT code, with a search for lower electronic states, 2 runs (1 to 2 atoms): 8 to 10 s each on 8 vCPUs (AMD EPYC).", "ωB97M-V single point of a molecule in our DFT code, with a search for lower electronic states, 2 runs (1 to 2 atoms): 18 to 48 s each on 8 vCPUs (AMD EPYC, Intel Xeon).", "rev-vdW-DF2 single point in our DFT code, with a search for lower electronic states (120 atoms): 34 s on 16 vCPUs (AMD EPYC).", "RPBE single point in our DFT code, with a search for lower electronic states (120 atoms): 32 s on 16 vCPUs (AMD EPYC).", "HSE06-D3(BJ) single point in our DFT code, with a search for lower electronic states (120 atoms): 14 s on one H200.", "ωB97M-V single point in our DFT code, with a search for lower electronic states (120 atoms): 29 s on one H200.", "rev-vdW-DF2 single points on 4 structures in our DFT code, with a search for lower electronic states (121 atoms): 232 s on 16 vCPUs (AMD EPYC).", "RPBE single points on 4 structures in our DFT code, with a search for lower electronic states (121 atoms): 244 s on 16 vCPUs (AMD EPYC).", "HSE06-D3(BJ) single points on 4 structures in our DFT code, with a search for lower electronic states (121 atoms): 58 s on one H200.", "ωB97M-V single points on 4 structures in our DFT code, with a search for lower electronic states (121 atoms): 198 s on one H200.", "r²SCAN+rVV10 force constants by finite differences in our DFT code, 5 runs (119 to 121 atoms): 260 to 447 s each on 16 vCPUs (AMD EPYC).", "r²SCAN+rVV10 force constants by finite differences in our DFT code, 2 runs (1 to 2 atoms): 24 to 46 s each on 8 vCPUs (AMD EPYC, Intel Xeon).", "single points of a molecule or a capped cluster in HSE06-D3(BJ), ωB97M-V, r²SCAN+rVV10, in a triple-zeta basis, in our DFT code, 7 runs (1 to 15 atoms): 3 to 22 s each on 8 vCPUs (AMD EPYC, Intel Xeon).", "CCSD(T) of a molecule or a capped cluster in a triple-zeta basis, with MP2 in a quadruple-zeta one, in our DFT code, 7 runs (1 to 15 atoms): 2 to 373 s each on 8 vCPUs (AMD EPYC, Intel Xeon)."]}